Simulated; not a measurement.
{"material": "amorphous As₄₄Sb₁₇Si₉Se₃₀", "nominal_atomic_percent": {"As": 44.0, "Sb": 17.0, "Se": 30.0, "Si": 9.0}, "how_its_cells_were_made": "A learned potential (a NEP) cooled 6 melts of about 100 atoms (starting temperature 1200 K) at 0.7 K/ps, under 0.3 GPa, and another, PET-MAD, annealed them. VASP, in r²SCAN+rVV10 without spin, then relaxed each glass's atoms and volume at 0 K. The melts were cooled under a load, which was chosen to bring six trial glasses near their measured densities. So fast a quench leaves more disorder than a real glass has, and the composition may really crystallise or unmix.", "cell": "Number 3 of 6. One cell's values scatter about the glass's.", "atoms_in_the_cell": {"As": 43, "Sb": 17, "Se": 29, "Si": 9}, "structure": {"method": "A learned potential's quench, last relaxed in r²SCAN+rVV10 by our DFT code.", "cubic_cell_side_angstrom": 14.002, "positions_angstrom": {"As": [[4.66, 8.33, 11.3], [6.04, 10.26, 10.51], [5.15, 11.96, 12.07], [1.24, 12.54, 10.25], [3.65, 4.53, 7.14], [6.85, 4.49, 2.71], [4.59, 13.61, 9.13], [5.17, 3.56, 4.27], [12.59, 4.68, 1.52], [13.43, 13.43, 11.77], [6.77, 3.39, 10.11], [4.91, 8.84, 13.69], [11.85, 1.23, 8.96], [7.93, 8.44, 5.33], [8.93, 2.78, 0.29], [7.53, 0.07, 7.78], [4.99, 11.24, 8.43], [13.25, 1.79, 10.97], [6.78, 11.79, 5.06], [3.76, 5.57, 9.47], [13.15, 4.75, 13.13], [5.8, 6.73, 2.62], [11.79, 12.23, 10.32], [6.45, 3.62, 6.43], [13.54, 11.3, 8.86], [6.83, 11.4, 13.8], [3.93, 5.71, 3.89], [6.89, 1.57, 11.81], [6.42, 3.49, 0.54], [9.59, 2.09, 9.34], [4.16, 6.7, 6.12], [8.48, 13.37, 2.44], [5.68, 9.6, 5.35], [8.55, 12.66, 10.39], [4.81, 6.46, 0.36], [1.41, 11.18, 1.85], [2.49, 4.11, 1.39], [11.61, 2.83, 12.58], [4.13, 13.12, 3.55], [6.47, 6.15, 6.64], [7.26, 11.61, 7.48], [0.04, 12.79, 3.07], [9.25, 0.82, 11.43]], "Sb": [[10.46, 4.29, 10.58], [1.27, 3.05, 13.22], [0.4, 3.04, 2.76], [1.94, 13.52, 6.83], [9.79, 4.45, 2.23], [13.53, 10.92, 4.93], [11.82, 10.28, 12.16], [13.1, 13.02, 6.85], [8.28, 8.86, 7.98], [10.46, 0.85, 1.45], [13.14, 7.0, 2.83], [9.2, 10.65, 4.46], [3.67, 12.37, 0.96], [2.62, 7.92, 0.71], [4.33, 2.01, 1.57], [5.16, 0.6, 6.74], [1.92, 0.44, 4.11]], "Se": [[0.05, 1.35, 0.82], [3.52, 0.56, 13.53], [12.31, 3.03, 7.35], [12.2, 8.81, 1.25], [9.52, 13.9, 6.37], [0.6, 4.8, 9.78], [1.74, 1.64, 8.54], [12.41, 7.68, 10.31], [11.14, 1.73, 3.84], [13.16, 7.09, 6.93], [10.81, 7.17, 4.06], [9.42, 9.24, 11.78], [10.67, 9.93, 7.75], [8.82, 3.73, 5.8], [9.62, 6.45, 8.05], [7.2, 13.71, 0.42], [1.39, 10.75, 11.93], [8.1, 4.85, 11.56], [2.05, 10.48, 5.67], [8.55, 9.63, 2.12], [4.66, 9.52, 3.08], [1.46, 7.18, 12.46], [9.28, 6.46, 0.63], [4.51, 3.68, 10.83], [1.42, 4.55, 6.18], [10.57, 12.09, 13.64], [1.9, 8.38, 8.89], [7.33, 1.13, 3.69], [5.98, 6.48, 8.98]], "Si": [[0.47, 3.4, 7.9], [0.12, 6.94, 8.99], [9.14, 1.64, 4.96], [11.39, 7.81, 8.22], [2.35, 8.81, 11.13], [2.99, 11.03, 3.65], [10.16, 8.06, 2.03], [6.35, 13.53, 10.73], [8.78, 11.36, 12.4]]}}, "density": {"method": "The volume that VASP's r²SCAN+rVV10 gave after the learned potential's quench.", "known_error": "It was about 4% under the measured density in 32 chalcogenide glasses and films.", "g_per_cm3": 4.74}, "thermal_conductivity": {"method": "Calculated by the harmonic theory of Allen and Feldman, in r²SCAN+rVV10 without spin, by our plane-wave PAW DFT code. That relaxed the cell's atoms again at its volume, to 0.003 eV/Å, and found its force constants by perturbation theory, at 300 eV and Γ. They were interpolated to 4×4×4 wavevectors, with the long-ranged forces of the Born charges. A mode's diffusivity sums its couplings to the others by the heat flux, and we gave that sum's delta function a Gaussian's standard deviation of 0.45 meV, which is four spacings of the lower half of the modes. The modes have Bose–Einstein statistics, and the structure is frozen at every temperature. Anharmonicity, the long free paths of sound waves, any electrons' heat and a film's interfaces are left out.", "known_error": "It usually reads low, and it failed its check on changes. For about 35 chalcogenide glasses and films at room temperature, it gave a median of about 0.75 of the measured value, and 0.6 to 1.15 for eight in ten. Most bulk selenides read about 0.7, as did Ge₂Sb₂Te₅, the best-measured film, while one laboratory's films and two Te-rich glasses mostly read high. It followed the changes among bulk Ge–Ga–Se glasses, but among like tellurides it did worse than assuming none. Other temperatures are unchecked, and many such glasses soften or crystallise below 600 K.", "at_300_k_w_per_m_k": 0.14, "along_x_y_and_z_at_300_k_w_per_m_k": [0.139, 0.144, 0.137], "by_temperature_w_per_m_k": {"100 K": 0.127, "150 K": 0.134, "200 K": 0.138, "250 K": 0.139, "300 K": 0.14, "400 K": 0.141, "500 K": 0.141, "600 K": 0.142}}, "dielectric_response": {"method": "Perturbation theory in r²SCAN+rVV10 by our DFT code, on one shifted k-point, with the ions' part from the harmonic modes at Γ. One soft mode can dominate that part in a cell.", "known_error": "These weren't checked against measurements, and defect levels in a quenched cell's gap can inflate them. In 99 chalcogenide cells the electronic constant was a median 6% above that of a method in VASP, and the static one 9%. In this cell, the program warned that the k-points may be too few for this response.", "electronic_dielectric_constant": 12.4, "static_dielectric_constant": 17.2, "mean_born_charges_e": {"As": 0.04, "Sb": 1.46, "Se": -1.6, "Si": 2.21}}, "run_times": ["r²SCAN+rVV10 relaxation, perturbation theory with a field and Allen–Feldman sums in our DFT code (98 atoms): 1,056 s on 16 vCPUs (AMD EPYC)."]}